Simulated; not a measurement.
{"property": "core-level binding energies and their shifts (XPS)", "surface": "Ru(0001), with a quarter layer of O in hcp hollows (2×2)", "species": "Si2H6 (disilane), after a reaction on the surface. It is split into 2 × SiH2 (bonded to the surface's O and Ru) and 2 × H (bonded to the surface's Ru). Within the adsorbate 2 Si–H and 1 Si–Si bonds opened. Within the slab 2 Ru–O bonds opened.", "structure_from": "r²SCAN+rVV10 in our DFT code relaxed it, after a search with a learned potential. That search was for the whole adsorbate and met this product on the way, so other products may lie lower, and the barrier to it wasn't calculated. In that functional it lies at -5.71 eV from the clean slab and the free adsorbate.", "series": ["Core levels of the products of the adsorption of Si2H6 on metals with adsorbed O, changing the metal, with its usual cover of O", "Core levels of the products of the adsorption of Si2H6 on the metals, nitrides and oxides that meet in selective deposition, changing the surface", "Core levels of the products of the adsorption of Si2H6 on Ru(0001), changing how the surface is ended"], "slab": "The slab was cut from the bulk crystal, with 4 atomic layers. The lowest 2 are held at the bulk's places. Here its cell has 64 Ru, 4 O, 2 Si and 6 H in all, on 1.01 nm², which makes 0.99 of the added species per nm².", "definition": "A binding energy is the energy that takes one electron out of that atom's core shell, with the other electrons relaxed and the nuclei held, as in the main line of an X-ray photoelectron spectrum (XPS). It counts from the Fermi level. For a shift from a gas, the clean face's work function is added. A shift is this line less the other, so that a positive one is a higher binding energy. Its initial-state part is the change in the depth of the shell's Kohn–Sham level without a hole, and its final-state part is the rest, which is negative where the hole is better screened. Satellites, multiplets and vibrations are left out.", "method": "Plane-wave PAW DFT in VASP 6.6.1, in r²SCAN, RPBE and PBEsol, all on that one structure, with a cutoff of 450 eV, real-space projectors, Gaussian smearing of 0.15 eV, a shifted 3×3 mesh, and the Coulomb kernel cut off across the vacuum. The PAW files are Ru, O, Si_GW and H. Each energy is the difference of two self-consistent total energies, with and without the hole (ΔSCF). The hole is spherical and has no spin, and the rest of the core is frozen. The runs have no spin. The electron goes to the Fermi level. Our own classical correction, for a charge and its mirror image with the calculated dipole, takes out the repulsion of the hole's periodic images. Charges are Bader's, from critic2, and count the hole's own. They're only a rough guide to a shift, since a hole makes its atom's basin swell, and the border between two atoms of one element moves easily. So a species' gain of Bader electrons overstates what the hole draws from the slab, most of all where its atom is bonded to the surface. A bond here is a distance within about 0.4 Å of the sum of two covalent radii. For H that is 0.3 Å, but one of the species' that bridges to the surface stays bonded until it's about a fifth further off than in the free molecule.", "scale": "The calculation gives only differences, so each functional is made to match one measured line of each element, which no shift depends on: Si 2p3/2 at 107.1 eV in SiH4 gas (our estimate from the 107.3 eV that Ozaki et al., 2016 give for Si 2p, which we take for the doublet's centre); Ru 3d5/2 at 280 eV from the Fermi level in ruthenium (as given by the X-Ray Data Booklet); O 1s at 539.9 eV in H2O gas (as given by Ozaki et al., 2016).", "known_errors": "Our lab check was on faces of metals, clean and with atoms or small molecules. r²SCAN missed 19 measured shifts of the substrate's own top atoms by 0.07 eV on average, or 20% of their mean size (RPBE by 0.06 eV and PBEsol by 0.06 eV), and by 0.1 at most, and had the right sign in 15 of the 15 of 0.2 eV or more. It missed 34 binding energies by 0.20 eV on average, or 0.05% (RPBE by 0.26 eV and PBEsol by 0.27 eV), and by 0.7 at most. In a change of those from one species or surface to another it missed by 0.29 eV, or 23% of the changes' mean size. That met our own marks. It had no case like this one, with such a species on this sort of substrate, so these values' errors may be larger. On the molecules by which we chose the PAW files, r²SCAN's shifts differed on average from those of all-electron PySCF, whose whole core relaxes, by 0.18 eV for Si (7%; 6 molecules; 0.11 eV in the final-state part alone), 0.34 eV for Ru (5%; 3 molecules; 0.07 eV in the final-state part alone) and 0.03 eV for O (2%; 8 molecules; 0.05 eV in the final-state part alone). In tests on Al, Cu or Ru, a line moved by 0.02 eV on average and 0.07 at most with the holes twice as far apart, at the same coverage (6 holes, in PBEsol); by 0.01 eV on average and 0.02 at most with a finer k-mesh (6 holes, in PBEsol); by 0.04 eV on average and 0.14 at most with a cutoff of 600 eV and exact projectors (6 holes, in r²SCAN). At the top of a tall species the holes' distance moved one by 0.11 eV. No thicker slab of a metal was tested. No shift of a surface species from a free molecule was checked against measurements, and such a one also has the error of the face's vacuum level. The lines are for this coverage, and include the field of the species in the other cells. In three PBEsol tests outside metals, a quarter of the coverage moved a line by 0.14 to 0.37 eV, or 14 to 27% of the species' change to the vacuum level. A line also depends on its structure: bonds 0.02 Å shorter moved one molecule's Hf 4f by 0.22 eV.", "substrate": {"about": "Its own lines are of a hole in a supercell of 96 atoms of the bulk crystal, at the slab's calculated lattice. The scales' crystals have lattices of their own, so even a pure metal's line can differ a little from the one that sets its scale.", "binding_energy_eV": {"Ru 3d5/2": {"r²SCAN": 279.99, "RPBE": 280.0, "PBEsol": 279.99}}, "clean_face's_work_function_eV": {"r²SCAN": 5.21, "RPBE": 5.02, "PBEsol": 5.3}, "work_function_with_the_species_in_r²SCAN_eV": 4.87}, "lines": [{"line": "Si 2p3/2", "atom": "Si1", "which_is": "Si in SiH2, bonded to 2 H, and to O and 3 Ru of the surface", "atoms_like_it_with_itself": 2, "bond_lengths_ang": {"H": [1.48, 1.79], "surface O": [1.71], "surface Ru": [2.36, 2.42, 2.72]}, "height_over_the_clean_face's_outermost_heavy_atom_ang": 0.8, "binding_energy_eV": {"r²SCAN": 100.71, "RPBE": 100.69, "PBEsol": 100.69}, "shifts": [{"from": "free Si2H6's Si bonded to 3 H and Si", "eV": {"r²SCAN": -0.66, "RPBE": -0.86, "PBEsol": -0.63}, "initial-state_part_in_r²SCAN_eV": 2.14, "final-state_part_in_r²SCAN_eV": -2.8}], "in_r²SCAN": {"bader_charge_without_and_with_the_hole_e": [2.17, 1.25], "species'_gain_of_bader_electrons_with_the_hole": 1.41, "correction_for_the_hole's_images_already_included_eV": -0.01}}, {"line": "Ru 3d5/2", "atom": "Ru2", "which_is": "surface Ru bonded to H and 9 Ru, and to Si of the species", "atoms_like_it_with_itself": 4, "bond_lengths_ang": {"H": [1.68], "Ru": "2.63 to 2.75", "species Si": [2.42]}, "height_over_the_clean_face's_outermost_heavy_atom_ang": -1.1, "binding_energy_eV": {"r²SCAN": 279.74, "RPBE": 279.75, "PBEsol": 279.73}, "shifts": [{"from": "the substrate's own line", "eV": {"r²SCAN": -0.26, "RPBE": -0.24, "PBEsol": -0.26}, "initial-state_part_in_r²SCAN_eV": -0.36, "final-state_part_in_r²SCAN_eV": 0.1}], "in_r²SCAN": {"bader_charge_without_and_with_the_hole_e": [-0.1, -0.39], "range_of_the_like_atoms'_initial-state_shifts_from_this_one_eV": [0.0, 0.13], "correction_for_the_hole's_images_already_included_eV": 0.0}}, {"line": "O 1s", "atom": "O3", "which_is": "surface O bonded to Ru, and to 2 Si of the species", "atoms_like_it_with_itself": 1, "bond_lengths_ang": {"Ru": [2.35], "species Si": [1.71, 1.71]}, "height_over_the_clean_face's_outermost_heavy_atom_ang": 1.1, "binding_energy_eV": {"r²SCAN": 531.13, "RPBE": 531.08, "PBEsol": 531.23}, "in_r²SCAN": {"bader_charge_without_and_with_the_hole_e": [-1.56, -0.97], "correction_for_the_hole's_images_already_included_eV": -0.01}}, {"line": "Ru 3d5/2", "atom": "Ru4", "which_is": "surface Ru bonded to O and 9 Ru, and to 2 Si of the species", "atoms_like_it_with_itself": 1, "bond_lengths_ang": {"O": [2.35], "Ru": "2.55 to 2.83", "species Si": [2.72, 2.72]}, "height_over_the_clean_face's_outermost_heavy_atom_ang": -1.2, "binding_energy_eV": {"r²SCAN": 279.93, "RPBE": 279.93, "PBEsol": 279.93}, "shifts": [{"from": "the substrate's own line", "eV": {"r²SCAN": -0.06, "RPBE": -0.07, "PBEsol": -0.06}, "initial-state_part_in_r²SCAN_eV": -0.02, "final-state_part_in_r²SCAN_eV": -0.04}], "in_r²SCAN": {"bader_charge_without_and_with_the_hole_e": [0.1, -0.2], "correction_for_the_hole's_images_already_included_eV": 0.0}}], "agreement_of_the_functionals": {"shifts_whose_sign_they_agree_on": 2, "shifts_whose_sign_they_disagree_on": 0, "other_shifts_within_0.1_eV_of_zero_in_one_or_more": 1, "their_mean_span": "0.08 eV, or 25% of the shifts' mean size"}, "clean_face's_top_atoms'_binding_energies_in_r²SCAN_eV": ["O bonded to 3 Ru, 0.0 Å deep: 530.12", "Ru bonded to O and 9 Ru, 1.1 Å deep: 280.10", "Ru bonded to 9 Ru, 1.2 Å deep: 279.49", "Ru bonded to 12 Ru, 3.2 Å deep: 280.20"], "structure": {"about": "In Å, with z along the outward normal. The atoms with lines are numbered, and the rest of the species and the slab's nearest atoms follow.", "cell_ang": [[10.788, 0.0, 0.0], [-5.394, 9.343, 0.0], [0.0, 0.0, 20.0]], "atoms": ["Si1 0.00 0.00 0.00", "Ru2 4.21 1.00 -1.89", "O3 1.54 0.65 0.34", "Ru4 1.54 1.05 -1.98", "Si 3.08 0.01 0.00", "H 4.29 1.30 -0.24", "H 3.65 -0.29 1.34", "H -1.20 1.30 -0.24", "H -0.56 -0.30 1.33", "Ru -1.13 1.00 -1.90", "H 2.77 -1.82 -0.28", "H 0.32 -1.84 -0.29", "Ru 0.17 -1.41 -1.89", "Ru 2.92 -1.42 -1.89", "Ru 0.20 1.78 -4.02", "Ru 2.88 1.78 -4.02", "Ru 0.28 3.30 -1.92", "Ru 2.81 3.31 -1.92", "Ru 1.55 -0.58 -4.03", "Ru 5.61 1.76 -3.99", "Ru 4.25 -0.60 -4.03", "Ru 5.67 3.27 -1.89", "Ru 6.94 1.07 -1.89", "Ru 5.54 -1.41 -1.91", "O -1.15 4.12 -0.78", "O 4.24 4.11 -0.78", "Ru 8.21 3.27 -1.90", "O -3.85 -0.58 -0.76", "Ru -2.46 -1.41 -1.90"]}, "run_times": ["the ground state of a slab in VASP, in PBEsol and then RPBE and then r²SCAN (76 atoms): 1,098 s on 16 vCPUs (AMD EPYC).", "a core hole of a slab in VASP, in PBEsol and then RPBE and then r²SCAN, 4 runs (76 atoms): 1,073 to 2,042 s each on 16 vCPUs (AMD EPYC, Intel Xeon)."]}